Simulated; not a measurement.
{"formula": "TbAuSn", "space_group": "P6_3mc", "property": "orbital make-up of the electronic states", "method": {"name": "r²SCAN, with Löwdin's projections of the states", "program": "our DFT code", "known_error": "In our tests on 61 crystals, our DFT code and VASP agreed within 0.05 eV on a centre and 1 point on a share nine times in ten, but another choice of orbitals often changes a share by 10 to 60% of itself, and typically moves a centre by 0.1 eV, or by 0.3 for an early metal's d and 0.7 for a metal's p."}, "notes": ["Our DFT code projects the states on free atoms' orbitals, made orthogonal by Löwdin's method, and our own script averages over energy, so counts and shares are approximate.", "A shell's centre is the mean energy of the middle 80% of its filled states, over all its element's atoms, and its marks are the means around their 10% and 90% points. Its count includes its share of the bonds, so a formally empty shell has one too.", "Energies are from the Fermi level, and states are counted down to −12 eV, or −17 for Tb 5d, Sn 5s and Sn 5p. A shell may have gaps between its marks, so its centre is a mean and needn't be a level. Weight in a distant band can pull a mark far out, and the centre too.", "Densities of states are of both spins, and are converged to about 5%, except beside narrow peaks and in dips. Those at the Fermi level are averaged over about 0.1 eV, so beside a steep edge they take in its tail.", "The rest of the states lies in shells that aren't named, such as most elements' outer s, or in no orbital, as between the atoms. Most metals' empty p shells aren't projected on, so their neighbours' counts and shares take in part of that weight.", "The d shell of Tb is wide enough to take in part of the neighbours' states, so its weight in the filled states and at the Fermi level can be too high.", "These states are calculated without spin–orbit coupling, which would split Au 5d and Sn 5p.", "The remaining notes are on the crystal's structure and ground state.", "A real form can lie above another if it is made at high pressure or temperature. DFT can also misrank two forms, as r²SCAN puts rutile above anatase, and hcp Co above bcc.", "Tb is calculated as trivalent, with its 4f electrons held in the core, so their moment and levels are left out. Its PAW file is pslibrary's, regenerated with an added f projector that was set by agreement with VASP.", "The ground state's values with spin–orbit coupling are our DFT code's without it, plus the changes that VASP finds in r²SCAN, since our DFT code can't add it with our PAW files that hold 4f electrons in the core."], "values": {"filled_shells": {"Tb 5d": {"electrons_per_atom": 2.2, "centre_eV": -3.15, "lower_mark_eV": -7.4, "upper_mark_eV": -1.0}, "Au 5d": {"electrons_per_atom": 9.6, "centre_eV": -5.67, "lower_mark_eV": -6.3, "upper_mark_eV": -4.5}, "Sn 5s": {"electrons_per_atom": 1.4, "centre_eV": -8.33, "lower_mark_eV": -9.7, "upper_mark_eV": -3.8}, "Sn 5p": {"electrons_per_atom": 3.1, "centre_eV": -3.25, "lower_mark_eV": -6.3, "upper_mark_eV": -1.4}}, "states_at_the_fermi_level_per_eV_per_atom": 0.12, "mean_states_per_eV_per_atom_in_ranges_from_the_fermi_level": {"−1.5 to 0 eV": 0.25, "−0.3 to 0 eV": 0.042, "0 to 0.3 eV": 0.34, "0 to 1.5 eV": 0.53}, "shares_at_the_fermi_level_percent": {"Tb 5d": 62, "Sn 5p": 19, "Au 5d": 9, "Sn 5s": 1, "the rest": 9}, "states_at_the_fermi_level_per_eV_per_atom_of_its_element": {"Tb 5d": 0.22, "Au 5d": 0.034, "Sn 5s": 0.003, "Sn 5p": 0.069}}, "structure": {"cell": {"a": 4.673, "c": 7.479}, "sites": [["Tb", "2a", 0, 0, 0], ["Au", "2b", "1/3", "2/3", 0.1701], ["Sn", "2b", "1/3", "2/3", 0.7741]], "relaxed_in": "r²SCAN", "starting_structure": "a calculated one from the Materials Project"}, "ground_state": {"method": "r²SCAN", "program": "our DFT code", "energy_above_hull_meV_per_atom": 52, "magnetic_order_without_4f_moments": "none"}, "notes_on_the_results": {"notes": ["Within 1.5 eV of the Fermi level the density of states, per eV and atom and averaged over about 0.1 eV, is highest (1.05) at +0.95 eV. It stays above half of that from +0.73 to +1.18 eV. Within 1.5 eV of the Fermi level it is lowest (0.032) at −0.20 eV.", "The remaining notes are on the crystal's structure and ground state.", "The crystal lies 52 meV per atom above another structure of this formula, one built by analogy with a form of GdAuSn, in space group F-43m."]}, "run_times": {"this_property": ["Our DFT code, r²SCAN single point with density of states (6 atoms, 405 k-points, 2,304-point k-mesh for the density of states): 48 s on 4 vCPUs (AMD EPYC)."]}}